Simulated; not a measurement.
{"formula": "MgGe2O5", "space_group": "P-1", "property": "surface energy and band edges", "of": {"face": "(1 0 0)", "termination": "O, with Mg at 1.05 Å beneath it as cut"}, "method": {"name": "r²SCAN on a slab, with HSE06 for the band edges that are marked so", "program": "dft", "known_error": "In our tests on ten faces, ionisation energies were on average 0.4 eV off in HSE06 and 0.8 in r²SCAN, and up to 1.1 and 1.7 too low (MgO), and seven faces' affinities 0.3 and 0.4 eV off on average, and up to 0.9 and 1.2; the surface energy is untested."}, "notes": ["The band edges are the crystal's own, and leave out the face's states in the gap.", "The cut isn't flat, but goes round some atoms.", "The cut breaks 11.3 Mg–O (2.02 to 2.16 Å) and 5.6 Ge–O (1.95 Å) bonds per nm², for the two new faces together.", "The slab is bare and stoichiometric. A learned potential (PET-OMat) chose its cut and starting positions, from which r²SCAN relaxed it, with its middle held. A reconstruction may have been missed.", "The remaining notes are on the crystal's structure and ground state.", "The gap in r²SCAN is typically 20 to 30% too narrow, by our tests."], "caution": "The crystal's structure or ground state is in some doubt; see the notes after the results.", "structure": {"cell": {"a": 5.081, "b": 5.491, "c": 6.727, "alpha": 105.87, "beta": 97.64, "gamma": 111.55}, "sites": [["Mg", "2i", 0.3628, 0.7321, 0.2604], ["Ge", "1a", 0, 0, 0], ["Ge", "1b", 0, 0, 0.5], ["Ge", "2i", 0.3083, 0.678, 0.7593], ["O", "2i", 0.0087, 0.356, 0.1507], ["O", "2i", 0.1215, 0.9542, 0.2504], ["O", "2i", 0.2847, 0.8559, 0.5776], ["O", "2i", 0.3122, 0.359, 0.6218], ["O", "2i", 0.408, 0.1965, 0.0045]], "relaxed_in": "r²SCAN", "starting_structure": "a guess, made by putting other elements into another crystal's structure, and relaxing or resizing it with learned potentials", "slab": {"atoms": 80, "thickness_A": 22.8, "surface_cell": {"a": 5.49, "b": 6.73, "gamma": 105.9}}}, "values": {"surface_energy_J_per_m2": 1.05, "ionisation_energy_eV": 7.95, "electron_affinity_eV": 4.46, "ionisation_energy_hse06_eV": 8.83, "electron_affinity_hse06_eV": 4.17, "gap_at_face_eV": 2.93, "filled_surface_states_above_valence_top_eV": 0.56, "tensile_surface_stress_averaged_over_directions_N_per_m": 1.5, "outer_atoms_move_out_from_slab_middle_A": {"O": -0.22}}, "ground_state": {"method": "r²SCAN", "program": "dft", "energy_above_hull_meV_per_atom": 33, "magnetic_order": "none"}, "notes_on_the_results": {"notes": ["The remaining notes are on the crystal's structure and ground state.", "Learned potentials relaxed some other structures of this formula and put them higher, and DFT didn't calculate them, so one may still be lower."]}, "run_times": {"this_property": ["The learned potential PET-OMat, first guess at the structure, which DFT may not use (16 atoms): 17 s on 4 vCPUs (Intel Xeon).", "The learned potential PET-OMat, screening and relaxations of candidate slabs, 3 runs (at most 128 atoms): from 87 s (1 face) to 12 min (19 faces) on 16 vCPUs, summing to 15 min.", "r²SCAN relaxation in a fixed cell, 8 runs (cell with vacuum): from 17 s (64 atoms, 6 k-points, 6 steps) to 55 s (96 atoms, 6 k-points, 8 steps) on 16 vCPUs (AMD EPYC), summing to 4.6 min.", "r²SCAN single point, 14 runs: from 9 s (32 atoms, 48 k-points) to 42 s (96 atoms, 12 k-points, cell with vacuum) on 16 vCPUs (AMD EPYC), summing to 5.0 min.", "r²SCAN single point, 2 runs (16 atoms): 12 s (81 k-points) and 13 s (72 k-points) on 4 vCPUs (AMD EPYC).", "r²SCAN single point with band energies, 4 runs (cell with vacuum): from 64 s (80 atoms, 12 k-points, bands at 29 k-points) to 1.7 min (96 atoms, 12 k-points, bands at 29 k-points) on 16 vCPUs (AMD EPYC), summing to 5.0 min.", "r²SCAN single point with band energies (16 atoms, 48 k-points, bands at 1 k-point): 9 s on 4 vCPUs (AMD EPYC).", "HSE06 single point with band energies (16 atoms, 48 k-points, bands at 1 k-point): 14 s on 16 vCPUs (AMD EPYC).", "HSE06 single point, 4 runs (cell with vacuum): from 32 s (48 atoms, 6 k-points) to 85 s (64 atoms, 6 k-points) on 16 vCPUs (AMD EPYC), summing to 4.2 min.", "Together these used 9.2 vCPU-hours.", "These runs were for 4 cuts of its faces together."]}}